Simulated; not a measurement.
{"formula": "RbKI2", "space_group": "R-3m", "property": "electric field gradients and quadrupole couplings", "method": {"name": "r²SCAN+rVV10", "program": "dft", "known_error": "In our tests on 74 crystals, 83 quadrupole couplings of various elements lay typically 10% from the measured ones, and within 25% four times in five, though small ones can be far off."}, "notes": ["The gradients are for atoms at rest. Vzz is the tensor's principal value of largest size. A coupling is the size of eQVzz/h, for the isotope's tabulated quadrupole moment Q (Stone, IAEA, INDC(NDS)-0833, 2021).", "Spin–orbit coupling is left out, which can move the gradients at and beside I. In our tests it moved some heavy elements' by next to nothing, and Bi's in Bi₂Se₃ by over half.", "The remaining notes are on the crystal's structure and ground state.", "The gap of a halide in r²SCAN+rVV10 is typically 25 to 35% too narrow, by our tests.", "With spin–orbit coupling a gap in r²SCAN+rVV10 is usually too narrow, so it needn't be nearer the real one than the gap without."], "structure": {"cell": {"a": 5.052, "c": 24.837}, "sites": [["Rb", "3a", 0, 0, 0], ["K", "3b", 0, 0, 0.5], ["I", "6c", 0, 0, 0.246]], "relaxed_in": "r²SCAN+rVV10", "starting_structure": "a calculated one from the Alexandria database"}, "values": {"sites": {"Rb": {"Vzz_1e21_V_per_m2": -0.58, "asymmetry": 0.0, "isotope": "87Rb", "quadrupole_coupling_size_MHz": 1.88, "highest_NQR_line_MHz": 0.939}, "K": {"Vzz_1e21_V_per_m2": 0.194, "asymmetry": 0.0, "isotope": "39K", "quadrupole_coupling_size_MHz": 0.282, "highest_NQR_line_MHz": 0.141}, "I": {"Vzz_1e21_V_per_m2": -0.027, "asymmetry": 0.0, "Vzz_axis": "along c", "isotope": "127I", "quadrupole_coupling_size_MHz": 0.442, "highest_NQR_line_MHz": 0.133}}}, "ground_state": {"method": "r²SCAN+rVV10", "program": "dft", "energy_above_hull_meV_per_atom": 1, "magnetic_order": "none"}, "notes_on_the_results": {"notes": ["By Löwdin's projections, I's p orbital along the axis of Vzz holds 1.92 electrons, and the two across it 1.92 each on average. These counts move charge from anions to cations, so they compare only between sites with like neighbours, and to about 0.03 electron. In our tests an imbalance of under 0.2 electron followed the gradient poorly."]}, "run_times": {"this_property": ["r²SCAN+rVV10 single point with electric field gradients (4 atoms, 242 k-points): 23 s on 4 vCPUs (Intel Xeon).", "r²SCAN+rVV10 single point (4 atoms, 242 k-points): 8 s on 4 vCPUs (AMD EPYC).", "Together these used 2.1 vCPU-minutes."]}}